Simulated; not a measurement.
{"formula": "FeNiPd", "space_group": "C2/m", "property": "magnetocrystalline anisotropy and orbital moments", "method": {"name": "r²SCAN with spin–orbit coupling, in the projected form, by second variation, summed by tetrahedra", "program": "dft", "known_error": "On 20 ferromagnetic metals in our tests, given their measured structures and orders, it had the measured easy direction for 16 and the anisotropy constant within a factor of two for 10, but another order can reverse its sign. r²SCAN has no unique form for spins that can tilt. On 60 random magnets with small cells, in the DFT code but with smearing, older PAW data and coarser k-meshes, the spin–orbit part in its multicollinear form, which we trust less, differed from the projected form's by a median of 21%, and had the other sign for 6. In the projected form, second variation came within 10% of self-consistent runs for 56 of the 58 of those that had both."}, "notes": ["The anisotropy field is 2K/M, the magnetic hardness is √(K/μ₀M²), and the bound on the energy product is for a coercivity as large as that field.", "The anisotropy is for 0 K, and includes the dipolar energy. We haven't tested the orbital moments against measurements.", "The remaining notes are on the crystal's structure and ground state.", "r²SCAN puts the magnetic metals Cr, Fe and Co too low in energy beside many of their compounds, so one that has been made can seem unstable, most of all where that element is among its competing phases.", "r²SCAN can give a metal moments that are too large, or that the real one lacks, and can choose the wrong order."], "values": {"anisotropy_constant_MJ_per_m3": 0.74, "anisotropy_energy_meV_per_magnetic_atom": 0.087, "easy_axis": "[1 0 0.43]", "hard_axis": "b", "direction_is_clear_of_the_k_point_error": true, "anisotropy_field_T": 1.5, "magnetic_hardness_parameter": 0.77, "bound_on_the_energy_product_kJ_per_m3": 310, "spin_magnetisation_T": 1.25, "orbital_moments_μB": {"spins along [1 0 0.43]": {"Fe": 0.063, "Ni": 0.064, "Pd": 0.027}, "spins along [0.04 0 1]": {"Fe": 0.049, "Ni": 0.047, "Pd": 0.021}}}, "structure": {"cell": {"a": 8.494, "b": 3.548, "c": 5.329, "beta": 109.28}, "sites": [["Fe", "4i", 0.0022, 0, 0.2648], ["Ni", "4i", 0.3408, 0, 0.4276], ["Pd", "4i", 0.3327, 0, 0.9034]], "relaxed_in": "r²SCAN", "starting_structure": "a calculated one from the Alexandria database"}, "ground_state": {"method": "r²SCAN", "program": "dft", "energy_above_hull_meV_per_atom": 57, "magnetic_order": "ferromagnetic"}, "notes_on_the_results": {"notes": ["Spin–orbit coupling is added to the collinear state by second variation. In r²SCAN the spin moments within atomic spheres are Fe 3.21, Ni 0.80, Pd 0.26 μB. The magnetic atoms are taken to be those of Fe and Ni.", "The easiest direction is [1 0 0.43]. Spins along [0.04 0 1] cost 0.087 meV per magnetic atom more, and along b, the hardest, 0.136. The barrier between the first two is K = 0.74 MJ/m³, to within about 0.05 from the k-points and how they are summed.", "In meV per magnetic atom, the energy along [0.04 0 1] less that along [1 0 0.43] is made of +0.109 from spin–orbit coupling in second variation with smearing, +0.001 from removing the smearing and −0.023 from the dipolar fields between the atoms (without a sample's shape). Half the change in each element's spin–orbit energy is Fe +0.063, Ni +0.065, Pd −0.020. That splits what two elements cause together equally between them, and would add up to the first part if second order were exact.", "Orbital moments are means over a site's atoms, projected on orthogonalised (Löwdin) atomic orbitals, in second variation, and positive where parallel to the atom's spin.", "The dipolar part is summed over the spin density of the run without spin–orbit coupling. It leaves out each atom's field on itself, taking an atom to be all the points that lie nearest to it. With touching spheres as the atoms, it would be −0.022 meV per magnetic atom, in place of −0.023.", "In its projected form, r²SCAN sees the spin density only along the direction that is being tested, so a tilt of the spins away from that direction has no exchange field.", "The finest k-mesh has 4,200 points. The directions' energies are summed on it by tetrahedra, which have no smearing but converge more slowly with the k-mesh. The density, the spin and orbital moments and the elements' shares have a Gaussian smearing of 0.1 eV. The PAW data and the cutoff, of 561 eV, are the defaults of the DFT code."]}, "run_times": {"this_property": ["r²SCAN single point (6 atoms, 525 k-points, spin-polarised): 28 s on 4 vCPUs (Intel Xeon).", "NumPy and SciPy, dipolar sum over the spin density: 3 s on 4 vCPUs (Intel Xeon).", "r²SCAN single point with force-theorem magnetic anisotropy, continued from the converged state (6 atoms, 525 k-points, 4,200-point k-mesh for the non-self-consistent bands, spin-polarised): 4.4 min on 4 vCPUs (Intel Xeon).", "Together these used 20 vCPU-minutes."]}}